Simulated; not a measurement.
{"material": "amorphous Hf₆₀La₃₀Si₁₀ oxide", "nominal_atomic_percent": {"Hf": 21.05, "La": 10.53, "O": 64.91, "Si": 3.51}, "how_its_cells_were_made": "The learned potential PET-MAD-S 1.6 cooled 6 melts of about 99 atoms (starting temperature 4100 to 4500 K) at 91 to 99 K/ps, with its pressure corrected to DFT's, to 45% of their starting temperature, and then to 300 K in a few ps. VASP, in r²SCAN+rVV10 without spin, then relaxed each glass's atoms and volume at 0 K. Springs kept the hot anions from pairing. So fast a quench leaves more disorder than a real glass has, and the composition may really crystallise or unmix.", "cell": "Number 6 of 6. One cell's values scatter about the glass's.", "atoms_in_the_cell": {"Hf": 21, "La": 10, "O": 63, "Si": 3}, "structure": {"method": "A learned potential's quench, last relaxed in r²SCAN+rVV10 by our DFT code.", "cubic_cell_side_angstrom": 10.901, "positions_angstrom": {"Hf": [[1.53, 10.58, 1.26], [2.25, 6.28, 9.85], [1.86, 2.45, 10.28], [7.15, 9.81, 6.03], [5.11, 4.58, 1.92], [4.79, 0.82, 8.2], [0.32, 7.57, 1.06], [5.07, 2.02, 5.14], [2.38, 5.8, 2.96], [9.68, 2.73, 1.39], [4.93, 6.81, 4.84], [3.52, 10.22, 4.63], [9.19, 1.74, 5.31], [4.71, 8.42, 8.63], [10.25, 5.65, 4.03], [5.03, 8.71, 1.65], [6.97, 2.97, 10.32], [8.01, 6.01, 1.36], [1.55, 9.72, 8.95], [2.13, 7.31, 6.59], [7.57, 3.72, 3.53]], "La": [[4.83, 1.18, 1.43], [0.06, 9.49, 4.38], [3.88, 4.25, 7.58], [9.48, 0.9, 8.76], [1.48, 1.76, 6.76], [8.61, 10.27, 1.3], [10.39, 4.52, 9.02], [1.83, 2.3, 3.34], [8.8, 7.73, 9.4], [7.51, 4.34, 6.94]], "O": [[8.91, 8.56, 6.56], [7.55, 3.63, 1.33], [6.74, 7.93, 4.98], [9.92, 2.88, 6.64], [6.23, 10.29, 1.55], [5.1, 3.31, 0.39], [8.56, 1.6, 0.18], [6.56, 7.12, 8.84], [5.87, 0.06, 5.08], [4.36, 6.41, 2.76], [6.01, 1.3, 9.77], [1.2, 0.4, 10.22], [1.35, 8.88, 10.83], [3.71, 0.53, 6.32], [6.98, 7.94, 2.25], [0.95, 4.47, 3.81], [2.22, 6.51, 0.98], [7.2, 2.61, 5.23], [8.99, 7.19, 3.59], [0.23, 6.52, 10.14], [3.2, 4.07, 2.37], [8.43, 5.48, 10.37], [6.1, 4.48, 9.04], [9.08, 9.89, 10.0], [1.88, 10.54, 3.4], [5.99, 9.84, 7.71], [4.29, 6.23, 9.27], [6.02, 5.92, 0.44], [10.87, 1.16, 1.82], [3.24, 2.05, 8.71], [2.64, 7.95, 8.57], [3.91, 1.11, 3.67], [0.53, 2.48, 8.75], [5.62, 3.03, 3.23], [3.55, 10.2, 8.84], [2.87, 6.34, 4.91], [0.27, 8.1, 7.81], [9.48, 4.84, 2.28], [4.47, 8.72, 3.77], [0.22, 3.45, 0.26], [4.98, 8.4, 10.6], [8.44, 0.36, 6.54], [0.1, 0.98, 4.92], [8.31, 9.68, 3.95], [2.52, 1.61, 1.14], [5.53, 5.18, 5.85], [1.83, 5.62, 7.71], [6.73, 5.46, 2.98], [0.09, 7.0, 5.56], [0.52, 10.81, 7.67], [8.74, 4.71, 4.91], [8.36, 3.08, 8.84], [9.18, 7.63, 0.84], [2.44, 4.34, 9.87], [3.28, 3.04, 5.55], [8.99, 2.27, 3.3], [10.84, 9.4, 1.98], [4.27, 7.62, 6.63], [0.66, 6.98, 2.97], [9.34, 6.15, 7.5], [5.5, 2.42, 7.14], [2.06, 9.14, 5.66], [3.5, 10.0, 1.4]], "Si": [[10.04, 7.45, 6.82], [5.84, 5.94, 9.71], [7.73, 8.16, 3.68]]}}, "density": {"method": "The volume that VASP's r²SCAN+rVV10 gave after the learned potential's quench.", "known_error": "It was 4% from the measured density (root mean square) in 45 oxide glasses and dense films.", "g_per_cm3": 7.99}, "thermal_conductivity": {"method": "Calculated by the harmonic theory of Allen and Feldman, in r²SCAN+rVV10 without spin, by our plane-wave PAW DFT code. That relaxed the cell's atoms again at its volume, to 0.003 eV/Å, and found its force constants by perturbation theory, at 500 eV and Γ. They were interpolated to 4×4×4 wavevectors, with the long-ranged forces of the Born charges. A mode's diffusivity sums its couplings to the others by the heat flux, and we gave that sum's delta function a Gaussian's standard deviation of 1.1 meV, which is four spacings of the lower half of the modes. The modes have Bose–Einstein statistics, and the structure is frozen at every temperature. Anharmonicity, the long free paths of sound waves, any electrons' heat and a film's interfaces are left out.", "known_error": "It usually reads low, and it failed its check on films. For about 55 bulk oxide glasses at room temperature, it gave a median 0.8 of the measured value, and 0.65 to 1.1 for eight in ten. About a quarter of those were measured as diffusivities, which we multiplied by our own heat capacities. For 19 oxide and nitride films the median was 0.8 too, but that range was 0.5 to 1.6, and it predicted the changes between one laboratory's films no better than assuming none. In–Zn and In–Ga–Zn oxides read 0.45 to 0.75, and no oxide of Hf or Zr could be checked. Other temperatures are nearly unchecked, and the cold values can be much lower still, as Si₃N₄'s was at 100 K.", "at_300_k_w_per_m_k": 0.749, "along_x_y_and_z_at_300_k_w_per_m_k": [0.743, 0.77, 0.735], "by_temperature_w_per_m_k": {"100 K": 0.392, "150 K": 0.528, "200 K": 0.628, "250 K": 0.699, "300 K": 0.749, "400 K": 0.811, "500 K": 0.846, "600 K": 0.866}}, "dielectric_response": {"method": "Perturbation theory in r²SCAN+rVV10 by our DFT code, on a shifted 2×2×2 mesh, with the ions' part from the harmonic modes at Γ. One soft mode can dominate that part in a cell.", "known_error": "These weren't themselves checked against measurements. In 356 oxide cells both constants were a median 2% above those of a method in VASP, whose static constant erred by about 25% against measured oxides. That one was 1.6 to 1.8 times too high for five of nine films with much La or Zr, and only 0.4 to 0.6 of the four highest measured constants, those of Nb₂O₅, SrTa₂O₆, LaLuO₃ and a bismuth borate.", "electronic_dielectric_constant": 4.18, "static_dielectric_constant": 20.7, "mean_born_charges_e": {"Hf": 4.9, "La": 4.19, "O": -2.46, "Si": 3.43}}, "run_times": ["r²SCAN+rVV10 relaxation, perturbation theory with a field and Allen–Feldman sums in our DFT code (97 atoms): 734 s on 16 vCPUs (AMD EPYC)."]}